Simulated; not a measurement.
{"material": "amorphous B₁O₀.₆N₀.₆ on 4H-SiC", "family": "amorphous insulators on GaN and silicon carbide", "design": {"channel": "4H-SiC", "host": "B", "guest": null, "share": 0.4, "nitrogen": 0.5}, "what": "one cell of amorphous B₁O₀.₆N₀.₆", "formula": "B65N39O39", "method": "Quenched from the melt with the learned potential PET-MAD, which also gave the vibrations, and relaxed with its cell in r²SCAN (our DFT code). The gap with vibrations is from one snapshot, so its difference from the gap at rest is noisy. A gap is at Γ. It passes over one filled level for every 20 anions, and up to as many empty ones that are spread over fewer than ten atoms. The optical permittivity is from r²SCAN in VASP.", "check_against_measurements": {"summary": "Barriers for holes were compared with 18 photoemission values from three groups, mostly of simple oxides on GaN. A change of insulator within one group's values was 0.63 eV off, against 1.03 eV for predicting no change, but among the metal oxides alone it was hardly better than predicting no change. Barriers for electrons failed the same check (1.6 eV off, no better than no change), and oxynitrides, the interface's own dipole and the other properties are unchecked.", "properties": {"barrier for holes": {"bar": "missed, with an error in a change of 0.63 eV, where 0.5 was allowed and predicting no change gives 1.03", "least_change_taken_as_resolved": "0.65 eV"}}, "failed": {"barrier for electrons": "an error in a change of 1.63 eV, against a bar of 0.50 and 1.60 for predicting no change"}}, "known_limit": "Against 12 measured cases on GaN and SiC, ten of this method's conduction edges were within about 0.8 eV, as often high as low. MgO's was about 3 eV too low, and that of an oxide of Al and Ti 1.5 eV too high. So a change in the barrier for electrons between insulators was no better than predicting none.", "caveats": ["By our own rule, a cell is partly crystallised if its cations' strongest Bragg peak is over half a perfect crystal's. Glassy ones have 0.15 to 0.4 of it, and some lie between.", "The hybrid's gaps of these glasses can miss those of real films by about 2 eV either way. Silica's is 9.9 eV against a measured 8.9 (Afanas'ev and Stesmans, 2000), and MgO's barriers on GaN are 2.3 eV for holes and 0.1 for electrons, against a measured 1.2 and 2.8 (Supardan and colleagues, 2019)."], "quench_ps": 14.4, "partly_crystallised": false, "density_g_cm3": 1.809, "optical_permittivity_zz": 2.686, "gap_ev": {"r2scan": 4.697, "hse06": 5.571, "dielectric_dependent_pbe0": 7.33, "dielectric_dependent_pbe0_with_vibrations": 7.102}, "cations": {"B": {"anions_around": 2.892, "median_bond_angstrom": 1.407}}, "largest_force_left_ev_angstrom": 0.053, "structure_from_learned_potential": {"lattice_angstrom": [[12.107, 0.0, 0.0], [0.0, 12.107, 0.0], [0.0, 0.0, 12.107]], "sites_fractional": [["N", 0.5037, 0.4028, 0.8697], ["N", 0.7331, 0.0556, 0.8956], ["N", 0.3283, 0.3625, 0.6193], ["B", 0.3745, 0.7137, 0.9909], ["N", 0.0625, 0.1988, 0.7522], ["O", 0.6974, 0.1327, 0.7124], ["B", 0.0394, 0.4901, 0.3075], ["N", 0.3673, 0.1777, 0.0335], ["O", 0.5212, 0.5988, 0.5504], ["B", 0.355, 0.636, 0.7892], ["N", 0.9357, 0.5023, 0.2401], ["N", 0.3792, 0.5252, 0.7511], ["N", 0.4282, 0.9689, 0.5625], ["B", 0.1211, 0.0034, 0.8759], ["N", 0.9572, 0.967, 0.4929], ["O", 0.9624, 0.3729, 0.7417], ["B", 0.2635, 0.7349, 0.1593], ["B", 0.0099, 0.4021, 0.5196], ["B", 0.3033, 0.4645, 0.6834], ["O", 0.5657, 0.4673, 0.6933], ["O", 0.1955, 0.4982, 0.6739], ["B", 0.7378, 0.9349, 0.8902], ["B", 0.17, 0.4705, 0.3959], ["B", 0.114, 0.1928, 0.1742], ["B", 0.3201, 0.8146, 0.6972], ["N", 0.0139, 0.8091, 0.1836], ["N", 0.4796, 0.8884, 0.2892], ["N", 0.7466, 0.1524, 0.0761], ["B", 0.5708, 0.8315, 0.347], ["B", 0.5685, 0.959, 0.9524], ["B", 0.4728, 0.1415, 0.0084], ["N", 0.5158, 0.5644, 0.1988], ["B", 0.9603, 0.4733, 0.1248], ["N", 0.7112, 0.496, 0.2265], ["B", 0.7568, 0.7447, 0.1327], ["B", 0.7699, 0.8398, 0.2861], ["O", 0.8316, 0.6354, 0.8977], ["B", 0.7308, 0.5509, 0.4649], ["N", 0.6876, 0.2979, 0.1639], ["B", 0.5667, 0.671, 0.4768], ["B", 0.6538, 0.2305, 0.0695], ["O", 0.5412, 0.382, 0.2645], ["N", 0.1707, 0.254, 0.0866], ["B", 0.6127, 0.0756, 0.6668], ["N", 0.9136, 0.7308, 0.7383], ["O", 0.2946, 0.708, 0.7235], ["B", 0.7671, 0.117, 0.799], ["B", 0.8225, 0.5069, 0.2848], ["B", 0.4674, 0.4654, 0.2448], ["O", 0.3556, 0.4532, 0.2597], ["B", 0.2888, 0.3675, 0.5067], ["N", 0.1627, 0.4254, 0.964], ["O", 0.8362, 0.1981, 0.2632], ["O", 0.6663, 0.6855, 0.1581], ["B", 0.1382, 0.5027, 0.8976], ["O", 0.5403, 0.0129, 0.7272], ["B", 0.4996, 0.0448, 0.4946], ["B", 0.7392, 0.7528, 0.4058], ["N", 0.9983, 0.8082, 0.5686], ["N", 0.5591, 0.2347, 0.9977], ["O", 0.2806, 0.1643, 0.602], ["B", 0.8661, 0.6136, 0.0007], ["N", 0.4738, 0.0835, 0.3863], ["B", 0.9418, 0.7594, 0.1283], ["B", 0.9771, 0.1288, 0.799], ["B", 0.8737, 0.8403, 0.7637], ["B", 0.6474, 0.3904, 0.2236], ["B", 0.4726, 0.9966, 0.3248], ["B", 0.0963, 0.8242, 0.2599], ["O", 0.6395, 0.8816, 0.9174], ["N", 0.2732, 0.7613, 0.0401], ["N", 0.006, 0.0265, 0.8538], ["B", 0.9129, 0.455, 0.6814], ["B", 0.4344, 0.6346, 0.1506], ["B", 0.6347, 0.5817, 0.1934], ["B", 0.9944, 0.7227, 0.6466], ["B", 0.2755, 0.5355, 0.2421], ["O", 0.7651, 0.8522, 0.1754], ["B", 0.7711, 0.2147, 0.176], ["B", 0.1289, 0.5776, 0.7139], ["N", 0.9928, 0.1171, 0.3596], ["O", 0.3908, 0.6751, 0.8879], ["O", 0.8368, 0.763, 0.3443], ["B", 0.2108, 0.839, 0.9847], ["O", 0.2584, 0.2508, 0.7722], ["O", 0.8657, 0.9184, 0.6796], ["N", 0.0554, 0.4396, 0.417], ["O", 0.8138, 0.5172, 0.3968], ["O", 0.2626, 0.8632, 0.6125], ["O", 0.1985, 0.0805, 0.8433], ["B", 0.9435, 0.165, 0.2637], ["N", 0.1032, 0.8527, 0.3788], ["N", 0.6871, 0.663, 0.4579], ["B", 0.8701, 0.6319, 0.7915], ["N", 0.3201, 0.6326, 0.1885], ["B", 0.0279, 0.2959, 0.6893], ["B", 0.587, 0.5157, 0.5959], ["O", 0.2606, 0.4671, 0.4618], ["B", 0.1127, 0.118, 0.3577], ["B", 0.5298, 0.3236, 0.9334], ["O", 0.0358, 0.3924, 0.1153], ["O", 0.9154, 0.5172, 0.0297], ["O", 0.2634, 0.2761, 0.4443], ["B", 0.2196, 0.8328, 0.3583], ["N", 0.8448, 0.8836, 0.8731], ["O", 0.1685, 0.148, 0.2622], ["O", 0.8694, 0.1629, 0.7871], ["O", 0.8886, 0.0196, 0.0155], ["O", 0.0676, 0.6362, 0.6432], ["B", 0.9282, 0.9027, 0.5873], ["B", 0.2427, 0.1777, 0.496], ["N", 0.5046, 0.0308, 0.9935], ["B", 0.4582, 0.9521, 0.6778], ["O", 0.0566, 0.3141, 0.5796], ["N", 0.5085, 0.7503, 0.4106], ["N", 0.8545, 0.7047, 0.0799], ["O", 0.1135, 0.5839, 0.8298], ["B", 0.2948, 0.2582, 0.6664], ["O", 0.6803, 0.4819, 0.5386], ["N", 0.6045, 0.0793, 0.5474], ["O", 0.1767, 0.0989, 0.4502], ["B", 0.9173, 0.0664, 0.4422], ["B", 0.1227, 0.3589, 0.0501], ["O", 0.0022, 0.1869, 0.1698], ["N", 0.1546, 0.907, 0.9299], ["N", 0.1628, 0.5169, 0.2864], ["B", 0.7921, 0.0779, 0.0013], ["O", 0.4615, 0.6991, 0.0618], ["O", 0.8583, 0.5365, 0.7343], ["N", 0.8086, 0.1024, 0.4665], ["B", 0.4198, 0.8214, 0.3755], ["B", 0.9188, 0.9701, 0.9156], ["B", 0.7095, 0.0952, 0.4997], ["B", 0.2742, 0.2176, 0.0559], ["B", 0.3313, 0.9027, 0.531], ["B", 0.4854, 0.4648, 0.7752], ["N", 0.3163, 0.8531, 0.4223], ["N", 0.2131, 0.8018, 0.2415], ["O", 0.9245, 0.4576, 0.5695], ["O", 0.41, 0.8698, 0.7399], ["B", 0.1739, 0.1752, 0.7887], ["N", 0.6827, 0.8528, 0.366], ["B", 0.0312, 0.8732, 0.4692]]}, "structure_after_r2scan": {"lattice_angstrom": [[11.7, -0.491, 0.013], [-0.491, 11.659, -0.073], [0.013, -0.073, 12.629]], "sites_fractional": [["N", 0.5029, 0.4204, 0.8905], ["N", 0.7188, 0.0593, 0.8822], ["N", 0.3344, 0.379, 0.6132], ["B", 0.3799, 0.7248, 0.0014], ["N", 0.0801, 0.1932, 0.7422], ["O", 0.7033, 0.1451, 0.7061], ["B", 0.0373, 0.4979, 0.3237], ["N", 0.3419, 0.17, 0.007], ["O", 0.5194, 0.5713, 0.566], ["B", 0.3549, 0.6359, 0.8098], ["N", 0.9354, 0.5028, 0.2547], ["N", 0.3866, 0.5316, 0.7636], ["N", 0.4194, 0.955, 0.5649], ["B", 0.1266, 0.9886, 0.8622], ["N", 0.9419, 0.9609, 0.4773], ["O", 0.9819, 0.37, 0.7456], ["B", 0.2679, 0.7458, 0.1649], ["B", 0.0103, 0.4097, 0.5319], ["B", 0.3091, 0.4752, 0.685], ["O", 0.5669, 0.4513, 0.7102], ["O", 0.2013, 0.5081, 0.6779], ["B", 0.7156, 0.9341, 0.8672], ["B", 0.171, 0.4905, 0.4087], ["B", 0.1066, 0.2099, 0.1724], ["B", 0.3031, 0.8019, 0.7028], ["N", 0.0335, 0.8929, 0.1786], ["N", 0.4867, 0.857, 0.3066], ["N", 0.7353, 0.1437, 0.0634], ["B", 0.5769, 0.807, 0.3671], ["B", 0.5439, 0.9553, 0.9305], ["B", 0.4514, 0.134, 0.9929], ["N", 0.5199, 0.5669, 0.1964], ["B", 0.9671, 0.4929, 0.1417], ["N", 0.7081, 0.4857, 0.2324], ["B", 0.7826, 0.7562, 0.1389], ["B", 0.7808, 0.8258, 0.3036], ["O", 0.8746, 0.6543, 0.9072], ["B", 0.7248, 0.515, 0.4718], ["N", 0.6763, 0.2809, 0.1637], ["B", 0.5664, 0.6412, 0.4889], ["B", 0.6439, 0.2219, 0.0637], ["O", 0.521, 0.37, 0.2467], ["N", 0.1646, 0.2695, 0.084], ["B", 0.6084, 0.0888, 0.6632], ["N", 0.9219, 0.7372, 0.7334], ["O", 0.2717, 0.6956, 0.7488], ["B", 0.7677, 0.1219, 0.7923], ["B", 0.8179, 0.4921, 0.2943], ["B", 0.4596, 0.464, 0.2386], ["O", 0.3452, 0.4575, 0.2621], ["B", 0.2942, 0.3908, 0.5065], ["N", 0.1548, 0.4351, 0.9581], ["O", 0.814, 0.161, 0.2531], ["O", 0.6971, 0.6723, 0.1437], ["B", 0.1278, 0.5101, 0.8922], ["O", 0.528, 0.0264, 0.7228], ["B", 0.4917, 0.0374, 0.4987], ["B", 0.7463, 0.7245, 0.4109], ["N", 0.9955, 0.8112, 0.5611], ["N", 0.5476, 0.233, 0.9952], ["O", 0.2922, 0.1707, 0.5784], ["B", 0.895, 0.644, 0.0106], ["N", 0.4685, 0.0612, 0.3912], ["B", 0.9673, 0.8268, 0.1198], ["B", 0.9887, 0.1217, 0.7918], ["B", 0.8625, 0.8396, 0.7456], ["B", 0.6354, 0.3764, 0.22], ["B", 0.4766, 0.9709, 0.3335], ["B", 0.1047, 0.8597, 0.2585], ["O", 0.6102, 0.8763, 0.8906], ["N", 0.2783, 0.7714, 0.0494], ["N", 0.0101, 0.0167, 0.8463], ["B", 0.9269, 0.4546, 0.6971], ["B", 0.4422, 0.6429, 0.1531], ["B", 0.6446, 0.5763, 0.1906], ["B", 0.0046, 0.7319, 0.6445], ["B", 0.2742, 0.547, 0.2513], ["O", 0.777, 0.855, 0.2015], ["B", 0.7563, 0.194, 0.1686], ["B", 0.1556, 0.6068, 0.719], ["N", 0.9853, 0.1191, 0.3498], ["O", 0.391, 0.69, 0.899], ["O", 0.8441, 0.7381, 0.3464], ["B", 0.2139, 0.8401, 0.9868], ["O", 0.2891, 0.2394, 0.7519], ["O", 0.845, 0.9085, 0.6583], ["N", 0.0519, 0.4523, 0.431], ["O", 0.8019, 0.4759, 0.402], ["O", 0.2513, 0.8285, 0.612], ["O", 0.2112, 0.0606, 0.8148], ["B", 0.9296, 0.1592, 0.2586], ["N", 0.1024, 0.8579, 0.3766], ["N", 0.6878, 0.631, 0.4625], ["B", 0.8948, 0.638, 0.8016], ["N", 0.3266, 0.6451, 0.1951], ["B", 0.0423, 0.295, 0.6877], ["B", 0.5848, 0.4895, 0.6105], ["O", 0.2667, 0.4947, 0.47], ["B", 0.1086, 0.1292, 0.3457], ["B", 0.5239, 0.3313, 0.9432], ["O", 0.0502, 0.4214, 0.1253], ["O", 0.9209, 0.5446, 0.056], ["O", 0.2689, 0.2986, 0.4394], ["B", 0.2149, 0.817, 0.3608], ["N", 0.8229, 0.8849, 0.8467], ["O", 0.1648, 0.1658, 0.254], ["O", 0.8806, 0.1585, 0.7843], ["O", 0.8758, 0.0142, 0.995], ["O", 0.088, 0.658, 0.6481], ["B", 0.9145, 0.8974, 0.5724], ["B", 0.2479, 0.1908, 0.4803], ["N", 0.4789, 0.0194, 0.9808], ["B", 0.4459, 0.9525, 0.6767], ["O", 0.0603, 0.3181, 0.581], ["N", 0.508, 0.7216, 0.428], ["N", 0.8845, 0.7488, 0.0771], ["O", 0.1081, 0.5907, 0.8263], ["B", 0.3113, 0.2629, 0.6485], ["O", 0.6724, 0.449, 0.5503], ["N", 0.597, 0.0894, 0.5496], ["O", 0.1754, 0.1094, 0.4326], ["B", 0.9103, 0.0664, 0.4337], ["B", 0.122, 0.3777, 0.0506], ["O", 0.9901, 0.202, 0.1726], ["N", 0.1552, 0.8933, 0.922], ["N", 0.1619, 0.5347, 0.3029], ["B", 0.7801, 0.0748, 0.985], ["O", 0.4707, 0.7075, 0.0656], ["O", 0.8753, 0.5299, 0.7602], ["N", 0.8069, 0.1109, 0.466], ["B", 0.418, 0.7868, 0.3884], ["B", 0.9076, 0.9653, 0.899], ["B", 0.7049, 0.1066, 0.5], ["B", 0.2601, 0.2231, 0.0423], ["B", 0.3241, 0.873, 0.5338], ["B", 0.4887, 0.4678, 0.7914], ["N", 0.3111, 0.8177, 0.4299], ["N", 0.2126, 0.8058, 0.2449], ["O", 0.929, 0.4634, 0.5889], ["O", 0.3957, 0.8671, 0.7409], ["B", 0.194, 0.1627, 0.7686], ["N", 0.6944, 0.8309, 0.3843], ["B", 0.026, 0.8748, 0.4617]]}, "run_times": ["r²SCAN and HSE06 on the channel's crystal in our DFT code (8 atoms): 8 s on 16 vCPUs (Intel Xeon).", "melt, quench and vibrations of the glass with PET-MAD, 6 runs (143 atoms): 3,389 to 4,560 s each on 4 vCPUs (AMD EPYC).", "r²SCAN relaxation of the glass in our DFT code, 6 runs (143 atoms): 222 to 706 s each on 16 vCPUs (AMD EPYC).", "levels of the glass in our DFT code, once with HSE06 and twice with dielectric-dependent PBE0, 6 runs (143 atoms): 237 to 457 s each on 16 vCPUs (AMD EPYC, Intel Xeon).", "melt and quench of the insulator on the channel with PET-MAD, 10 runs (314 atoms): 1,373 to 3,285 s each on 16 vCPUs (AMD EPYC).", "r²SCAN relaxation of the stack in our DFT code, 10 runs (410 atoms): 186 to 609 s each on 16 vCPUs (Intel Xeon)."]}